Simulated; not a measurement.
{"formula": "Sr2ZnTaO6", "space_group": "C2/m", "property": "band gap", "method": {"name": "HSE06, without phonons or spin–orbit coupling", "program": "dft", "known_error": "In our tests HSE06 and r²SCAN disagreed on which magnets are half-metals, as on Co₂MnSi and Co₂FeSi, and we have no test of one spin's gap against measurement."}, "notes": ["HSE06 exaggerates a metal's splitting of the spins, and can make a half-metal of one that really has no such gap, or no moments.", "The calculation keeps the crystal's symmetry, so it could miss a gap that needs orbitals or charges to order, or atoms to pair.", "The remaining notes are on the crystal's structure and ground state.", "r²SCAN can give a metal moments that are too large, or that the real one lacks, and can choose the wrong order."], "caution": "The crystal's structure or ground state is in some doubt; see the notes after the results.", "structure": {"cell": {"a": 9.741, "b": 5.614, "c": 5.667, "beta": 125.6}, "sites": [["Sr", "4i", 0.2507, 0, 0.7537], ["Zn", "2a", 0, 0, 0], ["Ta", "2d", 0, 0.5, 0.5], ["O", "4i", 0.2539, 0, 0.3079], ["O", "8j", 0.0283, 0.2536, 0.7733]], "relaxed_in": "r²SCAN", "starting_structure": "a calculated one from the Open Quantum Materials Database"}, "values": {"band_gap_eV": 0.0, "gap_of_one_spin_eV": 6.2, "sizes_of_the_largest_moments_within_atomic_spheres_μB": {"O": 0.18, "Zn": 0.12}}, "ground_state": {"method": "r²SCAN", "program": "dft", "energy_above_hull_meV_per_atom": 69, "band_gap_eV": 0.0, "band_gap_with_spin_orbit_eV": 0.0, "magnetic_order": "ferromagnetic"}, "notes_on_the_results": {"notes": ["It is a half-metal in HSE06: the majority spin has a gap of 6.20 eV, with the Fermi level about 0.4 eV above the gap's lower edge.", "In r²SCAN it is a half-metal too.", "The remaining notes are on the crystal's structure and ground state.", "The crystal's carriers and moments are those of holes in its anions' p bands. A functional without exact exchange spreads such holes too far, and so can a hybrid on the same symmetric structure. A real crystal would probably trap them, on single anions or in bonds between two, and not be a magnetic metal."]}, "run_times": {"this_property": ["HSE06 single point with band energies (10 atoms, 5×5×5 k-mesh, bands at 12 k-points, spin-polarised): 58 s on 16 vCPUs (Intel Xeon).", "PBEsol+U single point (10 atoms, 3×3×3 k-mesh, spin-polarised): 8 s on 4 vCPUs (Intel Xeon).", "HSE06 single point (10 atoms, 5×5×5 k-mesh, spin-polarised): 68 s on 16 vCPUs (Intel Xeon).", "Together these used 34 vCPU-minutes."]}}